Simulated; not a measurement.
{"formula": "In2Te3", "space_group": "C2/m", "property": "optical response and colour of a metal", "method": {"name": "r²SCAN+rVV10", "program": "dft", "known_error": "In our tests on 21 metals, its reflectance near 633 nm missed the measured one by 4 percentage points in the median, but by 19 to 28 in copper, TiN and AuAl₂, and in an earlier test by 38 in VN."}, "notes": ["The spectrum is that of independent particles, without local fields or spin–orbit coupling. The free electrons' damping isn't calculated, but taken as 0.1 eV. The transitions between bands are smeared by 0.1 eV, and their lifetimes, which would smooth peaks and dips, are left out.", "A reflectance is a flat surface's at normal incidence, and the colour is that of its mirror reflection in daylight. They and ε are means over polarisations. The film is free-standing and has that mean ε, and the sunlight is AM1.5G. The sphere is far smaller than the wavelength, and a value for a range is a mean over photon energy."], "caution": "Some of these results are doubtful; see the notes after them.", "values": {"unscreened_plasma_energy_of_free_electrons_eV": null, "polarisation_of_plasmon_and_onset": "none, as they are those of the mean ε", "lowest_plasmon_eV": null, "interband_onset_eV": null, "reflectance_percent": {"450 nm": 45, "550 nm": 42, "633 nm": 39, "650 nm": 39}, "permittivity_at_633_nm": {"ε1": 16, "ε2": 8.7}, "interband_ε2": {"0.5 eV": 5.9, "0.75 eV": 4.8, "1 eV": 6.2, "1.25 eV": 6.6, "1.5 eV": 6.9, "2 eV": 9.1, "3 eV": 16, "5 eV": 9.3}, "colour_CIELAB": {"L*": 71, "a*": -2, "b*": -4, "C*": 4}, "sunlight_absorbed_by_an_opaque_piece_percent": 60, "daylight_through_a_10_nm_film_percent": 31, "width_of_hyperbolic_range_eV": 0.0, "absorption_of_a_small_sphere_in_water_um2_per_um3": {"400 to 700 nm": 8.3, "700 to 1350 nm": 2.6}, "mean_interband_ε2_from_800_to_2500_nm": 6.0}, "structure": {"cell": {"a": 7.325, "b": 12.788, "c": 7.394, "beta": 110.22}, "sites": [["In", "2a", 0, 0, 0], ["In", "2d", 0, 0.5, 0.5], ["In", "4g", 0, 0.3558, 0], ["Te", "4i", 0.2338, 0, 0.7293], ["Te", "8j", 0.2386, 0.3363, 0.7644]], "relaxed_in": "r²SCAN+rVV10", "starting_structure": "a calculated one from the Alexandria database"}, "ground_state": {"method": "r²SCAN+rVV10", "program": "dft", "energy_above_hull_meV_per_atom": 76, "magnetic_order": "none"}, "notes_on_the_results": {"notes": ["In this method it is a semimetal, whose few free carriers depend on how the Fermi level is smeared. Their plasma energy comes out about 0.6 eV (0.7 at 32° from a, 0.6 along b and 0.6 at 12° from c), which is too rough to count as a value, and the plasmon gets none either.", "Up to 8 eV, the mean ε₂ of the transitions between bands has local peaks of 16 at 2.7 eV and 14 at 4.4 eV. It is already over 1 at 0.3 eV, the lowest energy that is looked at, so no onset is given.", "At 633 nm, depending on the polarisation, the reflectance runs from 37 to 41%, a contrast of 4 points.", "Between 0.5 and 5 eV, a small sphere of it in water absorbs with its most prominent peak at 3.48 eV, where its cross-section for each volume is 25 μm² per μm³ and ε is 2.4 + 8.4i for the polarisation that absorbs most. By 5 eV that cross-section has risen further, to 58. The sphere's plasmon needs ε₁ near −3.5 and a small ε₂.", "From 4.15 eV to 4.54 eV, ε₁ is negative for one polarisation and positive for another. But to count as hyperbolic it has to be larger in size than ε₂ in both, and no such range is 0.05 eV wide. Within that stretch it comes nearest at 4.39 eV, where ε is −2.1 + 13i at 35° from c and 2.4 + 15i at 55° from a.", "The remaining notes are on the crystal's structure and ground state.", "The crystal lies 76 meV per atom above another structure of this formula, one from our own calculations in space group Cc.", "The ground state's bands, in r²SCAN+rVV10, touch or overlap only slightly, and that functional can close a real gap.", "Spin–orbit coupling takes the ground state's density of states at the Fermi level from 0.14 to 0.19 per eV per atom."]}, "run_times": {"this_property": ["r²SCAN+rVV10 single point with independent-particle optics (10 atoms, 192 k-points, 162 bands, k·p interpolation between the k-points): 76 s on 16 vCPUs (Intel Xeon)."]}}